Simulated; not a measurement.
{"formula": "NiGe", "space_group": "P6/mmm", "property": "Bader charges", "method": {"name": "r²SCAN, with Bader's analysis of the density", "program": "our DFT code", "known_error": "In our tests on over 100 crystals, our DFT code's and VASP's mean charges of an element differed by 0.01 e in the median, and by about 0.3 e at most, in perchlorates, where our DFT code's match a calculation with all the electrons."}, "notes": ["A Bader charge is not an oxidation state: in a salt it's usually smaller, and in an alloy it also counts how the atoms share the space.", "Our own script averages the atoms' charges, and gives any maximum of the density on a bond between two like atoms of a non-metal or metalloid to those atoms.", "Electrons between the atoms, as in an electride, count as an atom's unless the density has a maximum there."], "structure": {"cell": {"a": 4.959, "c": 3.919}, "sites": [["Ni", "3f", 0.5, 0, 0], ["Ge", "1a", 0, 0, 0], ["Ge", "2d", "1/3", "2/3", 0.5]], "relaxed_in": "r²SCAN", "starting_structure": "a calculated one from the Open Quantum Materials Database"}, "values": {"mean_charges_e": {"Ni": -0.14, "Ge": 0.14}, "mean_basin_volumes_Å3": {"Ni": 11.2, "Ge": 16.6}}, "ground_state": {"method": "r²SCAN", "program": "our DFT code", "energy_above_hull_meV_per_atom": 95, "magnetic_order": "none"}, "notes_on_the_results": {"notes": ["The remaining notes are on the crystal's structure and ground state.", "The crystal lies 95 meV per atom above another structure of this formula, a measured one (COD 9008935) in space group Pnma."]}, "run_times": {"this_property": ["Our DFT code, r²SCAN single point with Bader charges (6 atoms, 1,300 k-points): 16 s on 4 vCPUs (AMD EPYC)."]}}